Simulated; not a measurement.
{"formula": "Y2Ni6B", "space_group": "Fm-3m", "property": "relaxed structure and formation energy", "method": {"name": "r²SCAN", "program": "dft", "known_error": "On magnetic metals in our tests, it missed measured formation enthalpies by 0.08 eV per atom and volumes by 2% on average. Its competing phases and elements may have used any of our builds. Put on one zero, their energies agreed within 0.13 meV per atom in nine of ten, but about one magnetic run in fifty ended in another state."}, "notes": ["A learned potential took the relaxation's first steps, and DFT finished it. No distortion of lower symmetry was looked for, except any that an order of spins or orbitals brings, so the crystal may be unstable against one.", "The hull is built from a list of measured and predicted phases of these elements, in the same method. Most of those were relaxed by a learned potential and then loosely by DFT, which in a few left the potential's cell as it was.", "In our tests the cohesive energies of 22 transition metals missed by 0.4 eV per atom on average, and a compound carries its elements' errors in proportion.", "The states at the Fermi level are averaged over about 0.1 eV.", "The formation energy is relative to hcp Y (ferromagnetic in r²SCAN, unlike the real metal; the moments lower that metal by about 40 meV per Y atom), ferromagnetic fcc Ni and α-rhombohedral B.", "Our list of phases has no other structure of this formula, so none was compared."], "caution": "Some of these results are doubtful; see the notes after them.", "structure": {"cell": {"a": 7.773}, "sites": [["Y", "8c", 0.25, 0.25, 0.25], ["Ni", "24e", 0.2606, 0, 0], ["B", "4a", 0, 0, 0]], "relaxed_in": "r²SCAN", "before_relaxation": {"source": "a guess, made by putting other elements into a known structure and scaling its cell", "space_group": "Fm-3m", "cell": {"a": 7.796}, "sites": [["Y", "8c", 0.25, 0.25, 0.25], ["Ni", "24e", 0.2614, 0, 0], ["B", "4a", 0, 0, 0]]}}, "values": {"formation_energy_eV_per_atom": -0.354, "energy_above_hull_meV_per_atom": 80, "cohesive_energy_eV_per_atom": 5.06, "band_gap_eV": 0.0, "states_at_fermi_level_per_eV_per_atom": 0.29, "unenhanced_sommerfeld_coefficient_mJ_per_K2_per_mol_of_atoms": 0.69, "density_g_per_cm3": 7.65, "volume_Å3_per_atom": 13.05, "magnetic_order": "ferromagnetic", "kind_of_order_is_decided_in_this_method": true, "net_moment_μB_per_formula_unit": 1.01, "dimensions_of_bonding": 3, "is_polar": false, "nearest_neighbours_Å": {"Ni–B": 2.03, "Y–Ni": 2.75}, "neighbours": {"Y": "12 Ni at 2.75 Å [cuboctahedron]", "Ni": "1 B at 2.03 Å, 4 Ni at 2.63 Å and 4 Y at 2.75 Å", "B": "6 Ni at 2.03 Å [BNi₆ octahedron]"}, "shortest_distances_of_other_pairs_Å": {"Y–Y": 3.89}, "lowest_mixture_of_other_formulas": [{"formula": "YNi4B", "space_group": "P6/mmm", "share_of_atoms": 0.61, "formation_energy_eV_per_atom": -0.464, "structure_is_from": "the Materials Project"}, {"formula": "Y15Ni32", "space_group": "F-43m", "share_of_atoms": 0.333, "formation_energy_eV_per_atom": -0.371, "structure_is_from": "the Materials Project"}, {"formula": "Y3Ni7B2", "space_group": "P6_3/mmc", "share_of_atoms": 0.057, "formation_energy_eV_per_atom": -0.477, "structure_is_from": "the Materials Project"}], "energy_above_that_mixture_meV_per_atom": 80}, "notes_on_the_results": {"notes": ["DFT often gives a metal weak moments that the real one lacks, so this one's may not be real.", "It has no gap, as the valence and conduction bands overlap, by at least 0.34 eV."]}, "run_times": {"relaxation_and_ground_state": ["The learned potential PET-OMat, first guess at the structure, which DFT may not use (9 atoms): 9 s on 4 vCPUs (AMD EPYC).", "r²SCAN single point, 9 runs (9 atoms): from 6 s (7×7×7 k-mesh, light settings) to 26 s (7×7×7 k-mesh, spin-polarised, light settings) on 4 vCPUs (AMD EPYC), summing to 1.7 min.", "r²SCAN single point, 3 runs (18 atoms, spin-polarised, light settings): from 14 s to 17 s (both of those: 256 k-points) on 16 vCPUs (AMD EPYC), summing to 47 s.", "r²SCAN relaxation (9 atoms, 7×7×7 k-mesh, spin-polarised, 4 steps): 7 s on 16 vCPUs (AMD EPYC).", "r²SCAN single point with band energies, 2 runs (9 atoms, 9×9×9 k-mesh, spin-polarised): 8 s (bands at 72 k-points) and 16 s (bands at 234 k-points) on 16 vCPUs (AMD EPYC).", "r²SCAN single point with band energies, 2 runs (9 atoms, 9×9×9 k-mesh, spin-polarised): 15 s (bands at 13 k-points) and 19 s (bands at 7 k-points) on 4 vCPUs (AMD EPYC).", "Together these used 30 vCPU-minutes."]}}